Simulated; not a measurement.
{"formula": "Mg3NbFe8", "space_group": "R3m", "property": "magnetic moments under pressure", "method": {"name": "r²SCAN, from cells of slightly less and more volume with the shape and atoms relaxed, at 0 K", "program": "dft", "known_error": "In our tests of r²SCAN on three strongly magnetic metals, the net moment's fall with pressure was within 12% of the measured one in two of them, but three times too small in YFe₂, and in 29 crystals whose d ln m/d ln V was 1 or more, another meta-GGA found no magnetic order in half, and typically differed by a factor of two in the rest."}, "notes": ["The remaining notes are on the crystal's structure and ground state.", "r²SCAN puts the magnetic metals Cr, Fe and Co too low in energy beside many of their compounds, so one that has been made can seem unstable, most of all where that element is among its competing phases.", "r²SCAN can give a metal moments that are too large, or that the real one lacks, and can choose the wrong order."], "structure": {"cell": {"a": 4.92, "c": 24.078}, "sites": [["Mg", "3a", 0, 0, 0], ["Mg", "3a", 0, 0, 0.1249], ["Mg", "3a", 0, 0, 0.4989], ["Nb", "3a", 0, 0, 0.6237], ["Fe", "3a", 0, 0, 0.3117], ["Fe", "3a", 0, 0, 0.8124], ["Fe", "9b", 0.166, 0.834, 0.8962], ["Fe", "9b", 0.1672, 0.8328, 0.3942]], "relaxed_in": "r²SCAN", "starting_structure": "a calculated one from the Alexandria database"}, "values": {"log_moment_slope_with_log_volume": 0.98, "hydrostatic_bulk_modulus_GPa": 108}, "ground_state": {"method": "r²SCAN", "program": "dft", "energy_above_hull_meV_per_atom": 106, "magnetic_order": "ferrimagnetic"}, "notes_on_the_results": {"notes": ["With 2% less and more volume (steps of 0.02 in ln V), and the shape and atoms relaxed, in the same magnetic order, the pressure changes by +2.24 and −2.10 GPa, which is a bulk modulus of 108 GPa. Each 1% of volume changes a by 0.33% and c by 0.34%.", "The integral of the spin density's size, which is 2.02 μB per atom, changes by −2.03% when squeezed and by +1.87% when stretched, so d ln m/d ln V is 0.98. The net moment changes by −0.318 and +0.280 μB per formula unit."]}, "run_times": {"this_property": ["r²SCAN relaxation in a fixed cell, 5 runs (12 atoms, 500 k-points, spin-polarised): from 36 s (2 steps) to 85 s (3 steps) on 16 vCPUs (Intel Xeon), summing to 5.1 min."]}}